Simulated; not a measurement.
{"formula": "CaLa2Mn3O9", "space_group": "P-3c1", "property": "magnetic moments under pressure", "method": {"name": "r²SCAN+U (U = 1.7 eV on Mn), from cells of slightly less and more volume with the shape and atoms relaxed, at 0 K", "program": "dft", "known_error": "In our tests of r²SCAN on three strongly magnetic metals, the net moment's fall with pressure was within 12% of the measured one in two of them, but three times too small in YFe₂, and in 29 crystals whose d ln m/d ln V was 1 or more, another meta-GGA found no magnetic order in half, and typically differed by a factor of two in the rest."}, "notes": ["The remaining notes are on the crystal's structure and ground state.", "r²SCAN+U can choose the wrong magnetic order, or give one to a crystal that really has none."], "caution": "The crystal's structure or ground state is in some doubt; see the notes after the results.", "values": {"log_moment_slope_with_log_volume": 0.4, "hydrostatic_bulk_modulus_GPa": 181}, "structure": {"cell": {"a": 5.487, "c": 13.246}, "sites": [["Ca", "2a", 0, 0, 0.25], ["La", "4d", "1/3", "2/3", 0.0863], ["Mn", "2b", 0, 0, 0], ["Mn", "4d", "1/3", "2/3", 0.3322], ["O", "6f", 0.4343, 0, 0.25], ["O", "12g", 0.1143, 0.3377, 0.9177]], "relaxed_in": "r²SCAN+U (U = 1.7 eV on Mn)", "starting_structure": "a calculated one from the Alexandria database"}, "ground_state": {"method": "r²SCAN+U", "program": "dft", "energy_above_hull_meV_per_atom": 0, "magnetic_order": "ferromagnetic", "kind_of_order_is_decided_in_this_method": false}, "notes_on_the_results": {"notes": ["With 2% less and more volume (steps of 0.02 in ln V), and the shape and atoms relaxed, in the same magnetic order, the pressure changes by +3.78 and −3.44 GPa, which is a bulk modulus of 181 GPa. Each 1% of volume changes a by 0.32% and c by 0.36%.", "The integral of the spin density's size, which is 0.81 μB per atom, changes by −0.76% when squeezed and by +0.82% when stretched, so d ln m/d ln V is 0.40. The net moment doesn't change.", "The remaining notes are on the crystal's structure and ground state.", "The Mn ions lie on a symmetry axis and, by a rough count from the net moment, may have their d level partly filled, and no run started from a Jahn–Teller distortion that alternates from ion to ion. So r²SCAN+U could have missed a gap that needs such a distortion, or an order of the orbitals or charges.", "The ground state's Fermi level lies about 1.3 eV above a gap of about 0.3 eV, with 4 electrons between them for every 30 atoms.", "The crystal comes out as a metal with its U, which suits insulators: a U favours moments, and an order of charges or orbitals that would open a gap can be missed."]}, "run_times": {"this_property": ["r²SCAN+U relaxation in a fixed cell, 5 runs (30 atoms, 243 k-points, spin-polarised): from 66 s (2 steps) to 2.1 min (5 steps) on 16 vCPUs (Intel Xeon), summing to 7.9 min."]}}